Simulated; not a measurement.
{"formula": "Sc3Ru3AsP2", "space_group": "P-62m", "property": "electric field gradients and quadrupole couplings", "method": {"name": "r²SCAN", "program": "dft", "known_error": "In our tests on 74 crystals, 83 quadrupole couplings of various elements lay typically 10% from the measured ones, and within 25% four times in five, though small ones can be far off."}, "notes": ["The gradients are for atoms at rest. Vzz is the tensor's principal value of largest size. A coupling is the size of eQVzz/h, for the isotope's tabulated quadrupole moment Q (Stone, IAEA, INDC(NDS)-0833, 2021)."], "caution": "Some of these results are doubtful; see the notes after them.", "structure": {"cell": {"a": 6.546, "c": 3.726}, "sites": [["Sc", "3f", 0.4165, 0, 0], ["Ru", "3g", 0.7497, 0, 0.5], ["As", "1a", 0, 0, 0], ["P", "2d", "1/3", "2/3", 0.5]], "relaxed_in": "r²SCAN", "starting_structure": "a calculated one from the Open Quantum Materials Database"}, "values": {"sites": {"Sc": {"Vzz_1e21_V_per_m2": -1.53, "asymmetry": 0.92, "isotope": "45Sc", "quadrupole_coupling_size_MHz": 8.12, "highest_NQR_line_MHz": 1.58}, "Ru": {"Vzz_1e21_V_per_m2": -2.57, "asymmetry": 0.11, "isotope": "101Ru", "quadrupole_coupling_size_MHz": 28.6, "highest_NQR_line_MHz": 8.56}, "As": {"Vzz_1e21_V_per_m2": -3.71, "asymmetry": 0.0, "Vzz_axis": "along c", "isotope": "75As", "quadrupole_coupling_size_MHz": 27.9, "highest_NQR_line_MHz": 14.0}, "P": {"Vzz_1e21_V_per_m2": -3.05, "asymmetry": 0.0}}}, "ground_state": {"method": "r²SCAN", "program": "dft", "energy_above_hull_meV_per_atom": 53, "magnetic_order": "none"}, "notes_on_the_results": {"notes": ["By Löwdin's projections, As's p orbital along the axis of Vzz holds 1.18 electrons, and the two across it 1.20 each on average. These counts move charge from anions to cations, so they compare only between sites with like neighbours, and to about 0.03 electron. In our tests an imbalance of under 0.2 electron followed the gradient poorly.", "At Sc, Ru and P, a coarser mesh of k-points may change the gradient by up to a quarter, or by 0.04 × 10²¹ V/m² where it is small.", "Where the asymmetry is near 1, Vzz's sign and axis say little."]}, "run_times": {"this_property": ["r²SCAN single point with electric field gradients (9 atoms, 3,718 k-points): 27 s on 16 vCPUs (AMD EPYC).", "r²SCAN single point with electric field gradients (9 atoms, 1,700 k-points): 39 s on 4 vCPUs (AMD EPYC).", "r²SCAN single point (9 atoms, 832 k-points): 30 s on 4 vCPUs (AMD EPYC).", "Together these used 12 vCPU-minutes."]}}